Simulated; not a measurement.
{"formula": "C14H26MgO20S2", "space_group": "P-1", "property": "effective masses", "method": {"name": "r²SCAN+rVV10 without spin–orbit coupling or phonons, as the bare bands' conductivity masses, averaged over each edge's carriers at 300 K", "program": "The DFT code and BoltzTraP2 26.3.1"}, "notes": ["A carrier's mass is the harmonic mean over directions.", "The distance to the next band is the least at one k-point, among the states within 0.1 eV of the edge.", "A density-of-states mass gives the effective density of states at 300 K, and can lie under the conductivity mass where a band isn't parabolic.", "Values are capped at 50 mₑ. A heavier mass is only rough, and the interpolation's noise can make it far too light.", "Coordinates of k are in the reciprocal axes of the conventional cell.", "The remaining notes are on the crystal's structure and ground state.", "In a crystal of molecules, the gap in r²SCAN+rVV10 was typically 35 to 45% narrower than by G₀W₀ in our tests."], "structure": {"cell": {"a": 6.738, "b": 6.713, "c": 14.341, "alpha": 78.35, "beta": 77.04, "gamma": 70.46}, "sites": [["Mg", "1a", 0, 0, 0], ["H", "2i", 0.0101, 0.0145, 0.8083], ["H", "2i", 0.0547, 0.5937, 0.0971], ["H", "2i", 0.0762, 0.1747, 0.1366], ["H", "2i", 0.1362, 0.628, 0.7261], ["H", "2i", 0.1907, 0.2977, 0.9085], ["H", "2i", 0.2438, 0.7387, 0.3476], ["H", "2i", 0.3679, 0.1769, 0.442], ["H", "2i", 0.4014, 0.613, 0.5767], ["H", "2i", 0.378, 0.0659, 0.6748], ["H", "2i", 0.418, 0.8065, 0.9289], ["H", "2i", 0.4097, 0.8117, 0.0387], ["H", "2i", 0.493, 0.3946, 0.8248], ["H", "2i", 0.4985, 0.8433, 0.1709], ["C", "2i", 0.0512, 0.2277, 0.5224], ["C", "2i", 0.0835, 0.6683, 0.6567], ["C", "2i", 0.1212, 0.1694, 0.6164], ["C", "2i", 0.1338, 0.2742, 0.3485], ["C", "2i", 0.1684, 0.7125, 0.4827], ["C", "2i", 0.2002, 0.2226, 0.4373], ["C", "2i", 0.233, 0.6617, 0.573], ["O", "2i", -0.0063, 0.1768, 0.6939], ["O", "2i", -0.0038, 0.082, 0.1311], ["O", "2i", 0.0467, 0.2845, 0.9332], ["O", "2i", 0.2237, 0.3422, 0.1599], ["O", "2i", 0.3177, 0.7021, 0.4038], ["O", "2i", 0.3265, 0.8641, 0.9852], ["O", "2i", 0.329, 0.1087, 0.611], ["O", "2i", 0.4594, 0.3943, 0.2547], ["O", "2i", 0.4628, 0.0392, 0.243], ["O", "2i", 0.4585, 0.2729, 0.868], ["S", "2i", 0.3316, 0.2653, 0.2443]], "relaxed_in": "r²SCAN+rVV10", "starting_structure": "a measured one from the Crystallography Open Database"}, "values": {"electron_mass_mₑ": 22, "electron_masses_by_direction_mₑ": {"along b": 8.9, "at 10° from the normal to the bc plane": 45, "normal to the ab plane": "over 50"}, "electron_density_of_states_mass_mₑ": 12, "effective_density_of_conduction_states_at_300_K_per_cm3": 9.9e+20, "conduction_bottom_at": "zone-boundary point k = (0.5, 0, 0)", "distance_to_the_next_conduction_band_eV": 0.03, "hole_mass_mₑ": 6.7, "hole_masses_by_direction_mₑ": {"at 2° from b": 2.3, "at 10° from the normal to the bc plane": "over 50", "normal to the ab plane": "over 50"}, "hole_density_of_states_mass_mₑ": 7.9, "effective_density_of_valence_states_at_300_K_per_cm3": 5.6e+20, "valence_top_at": "zone-boundary point k = (0.5, 0, 0.5)", "distance_to_the_next_valence_band_eV": 0.22}, "ground_state": {"method": "r²SCAN+rVV10", "program": "dft", "energy_above_hull_meV_per_atom": 102, "magnetic_order": "none"}, "notes_on_the_results": {"notes": ["Electrons, whose edge lies at the zone-boundary point k = (0.5, 0, 0): 8.95 mₑ along b, 44.9 at 10° from the normal to the bc plane and 2300 normal to the ab plane, with a harmonic mean of 22.3. Their density-of-states mass, with all bands and valleys, is 11.6 mₑ. At the edge's own wavevector, the next band lies 0.30 eV higher. Among the states within 0.1 eV of the edge, that vertical distance falls to about 0.03 eV.", "The valence band comes within 0.02 eV of its top at the zone-boundary point k = (0.5, 0, 0) too.", "Holes, whose edge lies at the zone-boundary point k = (0.5, 0, 0.5): 2.32 mₑ at 2° from b, 73 at 10° from the normal to the bc plane and 67000 normal to the ab plane, with a harmonic mean of 6.73. Their band comes within 0.02 eV of that edge at the zone-boundary point k = (0.5, 0, 0), where the gap counts as direct. Their density-of-states mass, with all bands and valleys, is 7.92 mₑ. At the edge's own wavevector, the next band lies 0.33 eV lower. Among the states within 0.1 eV of the edge, that vertical distance falls to about 0.22 eV."], "on_the_method": {"known_error": "We have no test on crystals of molecules or on bands as narrow as its electrons' and holes', whose masses depend strongly on the functional, and whose real carriers often hop as small polarons."}}, "run_times": {"this_property": ["r²SCAN+rVV10 single point with band energies, 4 runs (63 atoms, 18 k-points): from 14 s (bands at 56 k-points) to 90 s (bands at 320 k-points) on 16 vCPUs, summing to 4.4 min.", "BoltzTraP2, band interpolation and Boltzmann transport (63 atoms, 4 bands, 319 irreducible k-points): 3 s on 4 vCPUs (AMD EPYC).", "Together these used 71 vCPU-minutes."]}}